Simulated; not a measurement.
{"formula": "Sc4CoNi2", "space_group": "R-3m", "property": "Bader charges", "method": {"name": "r²SCAN, with Bader's analysis of the density", "program": "our DFT code", "known_error": "In our tests on over 100 crystals, our DFT code's and VASP's mean charges of an element differed by 0.01 e in the median, and by about 0.3 e at most, in perchlorates, where our DFT code's match a calculation with all the electrons."}, "notes": ["A Bader charge is not an oxidation state: in a salt it's usually smaller, and in an alloy it also counts how the atoms share the space.", "Our own script averages the atoms' charges, and gives any maximum of the density on a bond between two like atoms of a non-metal or metalloid to those atoms.", "Electrons between the atoms, as in an electride, count as an atom's unless the density has a maximum there.", "The remaining notes are on the crystal's structure and ground state.", "r²SCAN puts the magnetic metals Cr, Fe and Co too low in energy beside many of their compounds, so one that has been made can seem unstable, most of all where that element is among its competing phases.", "A non-collinear magnetic order, of which none was calculated, may be lower.", "r²SCAN can give a metal moments that are too large, or that the real one lacks, and can choose the wrong order."], "structure": {"cell": {"a": 4.41, "c": 21.684}, "sites": [["Sc", "6c", 0, 0, 0.1247], ["Sc", "6c", 0, 0, 0.3763], ["Co", "3a", 0, 0, 0], ["Ni", "6c", 0, 0, 0.254]], "relaxed_in": "r²SCAN", "starting_structure": "a calculated one from the Alexandria database"}, "values": {"mean_charges_e": {"Sc": 1.4, "Co": -1.43, "Ni": -2.08}, "mean_basin_volumes_Å3": {"Sc": 12.2, "Co": 19.7, "Ni": 26.6}}, "ground_state": {"method": "r²SCAN", "program": "our DFT code", "energy_above_hull_meV_per_atom": 55, "magnetic_order": "antiferromagnetic"}, "run_times": {"this_property": ["Our DFT code, r²SCAN single point with Bader charges, 2 runs (14 atoms, 432 k-points, spin-polarised): 84 to 94 s each on 16 vCPUs (AMD EPYC)."]}}